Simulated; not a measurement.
{"formula": "Hf7As4", "space_group": "C2/m", "property": "relaxed structure and formation energy", "method": {"name": "r²SCAN", "program": "dft", "known_error": "On compounds other than oxides and halides in our tests, it missed measured formation enthalpies by 0.06 eV per atom and volumes by 1.6% on average. Its competing phases and elements may have used one too. Put on one zero, their energies agreed within 0.13 meV per atom in nine of ten, but about one magnetic run in fifty ended in another state."}, "notes": ["A learned potential took the relaxation's first steps, and DFT finished it. No distortion of lower symmetry was looked for, except any that an order of spins or orbitals brings, so the crystal may be unstable against one.", "The values with spin–orbit coupling rest on a further run, with no atom moved and the spins started along c. All the others leave it out.", "The hull is built from a list of measured and predicted phases of these elements, in the same method. Most of those were relaxed by a learned potential and then loosely by DFT, which in a few left the potential's cell as it was.", "In our tests the cohesive energies of 22 transition metals missed by 0.4 eV per atom on average, and a compound carries its elements' errors in proportion.", "The states at the Fermi level are averaged over about 0.1 eV.", "A label such as Hf1 counts that element's sites, in the structure's order.", "The formation energy is relative to hcp Hf and black As (not its usual form).", "Our list of phases has no other structure of this formula, so none was compared."], "caution": "Some of these results are doubtful; see the notes after them.", "structure": {"cell": {"a": 16.13, "b": 3.593, "c": 14.987, "beta": 104.15}, "sites": [["Hf", "2a", 0, 0, 0], ["Hf", "2d", 0, 0.5, 0.5], ["Hf", "4i", 0.0011, 0, 0.6675], ["Hf", "4i", 0.1797, 0, 0.5433], ["Hf", "4i", 0.1973, 0, 0.3096], ["Hf", "4i", 0.2065, 0, 0.7972], ["Hf", "4i", 0.3366, 0, 0.0311], ["Hf", "4i", 0.4296, 0, 0.8304], ["As", "4i", 0.0631, 0, 0.851], ["As", "4i", 0.1769, 0, 0.1093], ["As", "4i", 0.3717, 0, 0.3382], ["As", "4i", 0.3731, 0, 0.5984]], "relaxed_in": "r²SCAN", "before_relaxation": {"source": "a calculated one from the Materials Project", "space_group": "C2/m", "cell": {"a": 16.246, "b": 3.612, "c": 15.013, "beta": 104.41}, "sites": [["Hf", "2a", 0, 0, 0], ["Hf", "2d", 0, 0.5, 0.5], ["Hf", "4i", 0.0029, 0, 0.6659], ["Hf", "4i", 0.1786, 0, 0.5423], ["Hf", "4i", 0.1963, 0, 0.31], ["Hf", "4i", 0.2074, 0, 0.7974], ["Hf", "4i", 0.3374, 0, 0.0291], ["Hf", "4i", 0.4308, 0, 0.8292], ["As", "4i", 0.064, 0, 0.8511], ["As", "4i", 0.1742, 0, 0.1111], ["As", "4i", 0.3703, 0, 0.3379], ["As", "4i", 0.3744, 0, 0.5998]]}}, "values": {"formation_energy_eV_per_atom": -0.951, "energy_above_hull_meV_per_atom": 5, "cohesive_energy_eV_per_atom": 6.04, "band_gap_eV": 0.0, "states_at_fermi_level_per_eV_per_atom": 0.44, "unenhanced_sommerfeld_coefficient_mJ_per_K2_per_mol_of_atoms": 1.04, "density_g_per_cm3": 12.22, "volume_Å3_per_atom": 19.14, "magnetic_order": "ferromagnetic", "kind_of_order_is_decided_in_this_method": false, "net_moment_μB_per_formula_unit": 0.56, "formation_energy_with_spin_orbit_eV_per_atom": -0.954, "band_gap_with_spin_orbit_eV": 0.0, "states_at_fermi_level_with_spin_orbit_per_eV_per_atom": 0.46, "dimensions_of_bonding": 3, "is_polar": false, "nearest_neighbours_Å": {"Hf–As": 2.63}, "neighbours": {"Hf1 and Hf2": "4 As at 2.67 to 2.92 Å and 10 Hf at 3.08 to 3.59 Å", "Hf3 and Hf6": "5 As at 2.63 to 2.77 Å and 10 Hf at 3.07 to 3.79 Å", "Hf4": "5 As (2 at 2.75, 2 at 2.79 and 1 at 3.03 Å) and 12 Hf at 3.14 to 3.79 Å", "Hf5": "4 As (2 at 2.68, 1 at 2.74 and 1 at 2.94 Å) and 10 Hf at 3.07 to 3.59 Å", "Hf7": "5 As (2 at 2.74, 2 at 2.75 and 1 at 3.08 Å) and 10 Hf at 3.26 to 3.68 Å", "Hf8": "5 As (2 at 2.76, 2 at 2.78 and 1 at 3.37 Å) and 10 Hf at 3.09 to 3.68 Å", "As1": "7 Hf at 2.63 to 2.76 Å", "As2 and As4": "9 Hf at 2.68 to 3.37 Å", "As3": "8 Hf at 2.74 to 2.79 Å"}, "lowest_mixture_of_other_formulas": [{"formula": "Hf2As", "space_group": "Pnnm", "share_of_atoms": 0.545, "formation_energy_eV_per_atom": -0.904, "structure_is_from": "the Materials Project"}, {"formula": "Hf3As2", "space_group": "Pnma", "share_of_atoms": 0.455, "formation_energy_eV_per_atom": -1.02, "structure_is_from": "the Materials Project"}], "energy_above_that_mixture_meV_per_atom": 5}, "notes_on_the_results": {"notes": ["Through its 4 to 5 As, each Hf shares a face with 0 to 1 Hf, edges with 8 to 12 Hf, and corners with 12 to 15 Hf (Hf–As–Hf 84 to 145°).", "The relaxed crystal is itself among the listed phases, one from the Materials Project, and the Materials Project or the COD lists a sample in its space group.", "The magnetic order is undecided, since a rougher run with opposed spins, which are slight within the atomic spheres, ended near or below parallel spins and wasn't followed up. DFT often gives a metal weak moments that the real one lacks, so this one's may not be real."]}, "run_times": {"relaxation_and_ground_state": ["The learned potential PET-MAD, first guess at the structure, which DFT may not use (22 atoms): 17 s on 4 vCPUs (AMD EPYC).", "r²SCAN single point, 16 runs: from 11 s (22 atoms, 80 k-points, light settings) to 3.3 min (44 atoms, 48 k-points, spin-polarised, light settings) on 16 vCPUs (AMD EPYC), summing to 14 min.", "r²SCAN relaxation, 3 runs (22 atoms): from 48 s (90 k-points, 5 steps) to 2.0 min (90 k-points, spin-polarised, 6 steps) on 16 vCPUs (AMD EPYC), summing to 4.3 min.", "r²SCAN single point with band energies (22 atoms, 225 k-points, bands at 168 k-points, spin-polarised): 3.5 min on 16 vCPUs (AMD EPYC).", "r²SCAN single point with density of states (22 atoms, 54 k-points, 432-point k-mesh for the density of states, spin-polarised): 84 s on 16 vCPUs (AMD EPYC).", "r²SCAN+SOC single point with density of states (22 atoms, 54 k-points, 432-point k-mesh for the density of states): 46 min on 16 vCPUs (AMD EPYC).", "Together these used 18 vCPU-hours."]}}